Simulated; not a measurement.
{"formula": "CdZnO2", "space_group": "P-4m2", "property": "electric field gradients and quadrupole couplings", "method": {"name": "r²SCAN", "program": "dft", "known_error": "In our tests on 74 crystals, 83 quadrupole couplings of various elements lay typically 10% from the measured ones, and within 25% four times in five, though small ones can be far off."}, "notes": ["The gradients are for atoms at rest. Vzz is the tensor's principal value of largest size. A coupling is the size of eQVzz/h, for the isotope's tabulated quadrupole moment Q (Stone, IAEA, INDC(NDS)-0833, 2021).", "The remaining notes are on the crystal's structure and ground state.", "The gap of an oxide of Zn, Cd, In or tetravalent Sn in r²SCAN is often half the real one."], "caution": "The crystal's structure or ground state is in some doubt; see the notes after the results.", "structure": {"cell": {"a": 3.363, "c": 4.9}, "sites": [["Cd", "1a", 0, 0, 0], ["Zn", "1c", 0.5, 0.5, 0.5], ["O", "2g", 0, 0.5, 0.2851]], "relaxed_in": "r²SCAN", "starting_structure": "a calculated one from the Alexandria database"}, "values": {"sites": {"Cd": {"Vzz_1e21_V_per_m2": -6.36, "asymmetry": 0.0}, "Zn": {"Vzz_1e21_V_per_m2": 2.55, "asymmetry": 0.0, "Vzz_axis": "along c", "isotope": "67Zn", "quadrupole_coupling_size_MHz": 7.53, "highest_NQR_line_MHz": 2.26}, "O": {"Vzz_1e21_V_per_m2": -1.97, "asymmetry": 0.31, "isotope": "17O", "quadrupole_coupling_size_MHz": 1.22, "highest_NQR_line_MHz": 0.36}}}, "ground_state": {"method": "r²SCAN", "program": "dft", "energy_above_hull_meV_per_atom": 74, "magnetic_order": "none"}, "notes_on_the_results": {"notes": ["The remaining notes are on the crystal's structure and ground state.", "Another structure of this formula, one from Alexandria in space group Pna2_1, lies 33 meV per atom below the crystal."]}, "run_times": {"this_property": ["r²SCAN single point with electric field gradients (4 atoms, 640 k-points): 5 s on 4 vCPUs (AMD EPYC)."]}}